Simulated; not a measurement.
{"formula": "K2Ag2Au", "space_group": "Immm", "property": "relaxed structure and formation energy", "method": {"name": "r²SCAN", "program": "dft", "known_error": "On alloys and other crystals with few anions or none in our tests, it missed measured formation enthalpies by 0.05 eV per atom and volumes by 1.5% on average. Its competing phases and elements may have used any of our builds. Put on one zero, their energies agreed within 0.13 meV per atom in nine of ten, but about one magnetic run in fifty ended in another state."}, "notes": ["A learned potential took the relaxation's first steps, and DFT finished it. No distortion of lower symmetry was looked for, except any that an order of spins or orbitals brings, so the crystal may be unstable against one.", "The values with spin–orbit coupling rest on a further run, with no atom moved. All the others leave it out.", "The hull is built from a list of measured and predicted phases of these elements, in the same method. Most of those were relaxed by a learned potential and then loosely by DFT, which in a few left the potential's cell as it was.", "In our tests the cohesive energies of 22 transition metals missed by 0.4 eV per atom on average, and a compound carries its elements' errors in proportion.", "The states at the Fermi level are averaged over about 0.1 eV.", "The formation energy is relative to bcc K, fcc Ag and fcc Au.", "Our list of phases has no other structure of this formula, so none was compared."], "values": {"formation_energy_eV_per_atom": -0.128, "energy_above_hull_meV_per_atom": 18, "cohesive_energy_eV_per_atom": 2.3, "band_gap_eV": 0.0, "states_at_fermi_level_per_eV_per_atom": 0.23, "unenhanced_sommerfeld_coefficient_mJ_per_K2_per_mol_of_atoms": 0.54, "density_g_per_cm3": 5.8, "volume_Å3_per_atom": 28.12, "magnetic_order": "none", "formation_energy_with_spin_orbit_eV_per_atom": -0.118, "band_gap_with_spin_orbit_eV": 0.0, "states_at_fermi_level_with_spin_orbit_per_eV_per_atom": 0.23, "dimensions_of_bonding": 3, "is_polar": false, "nearest_neighbours_Å": {"Ag–Ag": 2.76, "Ag–Au": 2.83, "K–Au": 3.43}, "neighbours": {"K": "4 Au (2 at 3.43 and 2 at 3.98 Å), 6 Ag (2 at 3.43 and 4 at 3.46 Å) and 5 K (4 at 3.88 and 1 at 4.02 Å)", "Ag": "2 Ag at 2.76 and 2.81 Å, 2 Au at 2.83 Å and 6 K (2 at 3.43 and 4 at 3.46 Å)", "Au": "4 Ag at 2.83 Å and 8 K (4 at 3.43 and 4 at 3.98 Å) [distorted icosahedron]"}, "lowest_mixture_of_other_formulas": [{"formula": "K5Au3", "space_group": "P4/ncc", "share_of_atoms": 0.533, "formation_energy_eV_per_atom": -0.272, "structure_is_from": "Alexandria"}, {"formula": "KAg5", "space_group": "P6/mmm", "share_of_atoms": 0.4, "formation_energy_eV_per_atom": -0.001, "structure_is_by_analogy": true}, {"formula": "Ag", "share_of_atoms": 0.067}], "energy_above_that_mixture_meV_per_atom": 18}, "structure": {"cell": {"a": 4.911, "b": 5.569, "c": 10.282}, "sites": [["K", "4i", 0, 0, 0.3047], ["Ag", "4g", 0, 0.2523, 0], ["Au", "2b", 0, 0.5, 0.5]], "relaxed_in": "r²SCAN", "before_relaxation": {"source": "a calculated one from the Open Quantum Materials Database", "space_group": "Immm", "cell": {"a": 4.989, "b": 5.645, "c": 10.368}, "sites": [["K", "4i", 0, 0, 0.3045], ["Ag", "4g", 0, 0.2525, 0], ["Au", "2b", 0, 0.5, 0.5]]}}, "notes_on_the_results": {"notes": ["The relaxed crystal is itself among the listed phases, one from OQMD.", "No lower state came from starting with parallel spins."]}, "run_times": {"relaxation_and_ground_state": ["The learned potential PET-MAD, first guess at the structure, which DFT may not use (5 atoms): 12 s on 4 vCPUs (Intel Xeon).", "r²SCAN single point, 5 runs (5 atoms): from 8 s (240 k-points, light settings) to 19 s (600 k-points) on 4 vCPUs (Intel Xeon), summing to 67 s.", "r²SCAN relaxation (5 atoms, 256 k-points, 5 steps): 33 s on 4 vCPUs (Intel Xeon).", "r²SCAN relaxation (5 atoms, 600 k-points, 4 steps): 18 s on 16 vCPUs (Intel Xeon).", "r²SCAN single point with band energies (5 atoms, 320 k-points, bands at 258 k-points): 28 s on 4 vCPUs (Intel Xeon).", "r²SCAN single point with density of states (5 atoms, 128 k-points, 1,024-point k-mesh for the density of states): 18 s on 4 vCPUs (Intel Xeon).", "r²SCAN+SOC single point with density of states (5 atoms, 128 k-points, 1,024-point k-mesh for the density of states): 21 s on 16 vCPUs (Intel Xeon).", "Together these used 21 vCPU-minutes."]}}